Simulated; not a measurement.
{"series": "Wet etching by H₃PO₄, with 3 further water molecules: MF₃–OSi(OH)₃", "what_changes": "the element M", "about": "These values are gathered from the members' own records, and the series may have further members that aren't given here. A pair of members is compared in the methods that have both. The methods disagree on it if two put it in opposite orders, each by more than any stated margin, and it's otherwise too close to tell if one is within that margin. Signs are counted likewise. A percentage is null where the mean size is within the margin. Agreement between methods doesn't show that they're right.", "quantities": [{"quantity": "the free-energy barrier at 25 °C, in kJ/mol, as the largest rise from the separate reactants, their complex or an intermediate", "methods_and_checks": ["Each cluster is a free molecule, whose name gives the bond that breaks after a dash, or as atoms 1 and 2 of its SMILES, and one step's rate isn't a film's etch rate. The functionals' values are def2-TZVPD single points by PySCF 2.15.1, in SMD water unless another continuum is named, on B3LYP-D4's structures, which a learned potential proposed, and with B3LYP-D4's vibrations. Any CCSD(T) is Psi4 1.11's DLPNO, with MP2's correction to the basis limit and ωB97M-V's solvation. The separate reactants are the cluster alone, and the etchant with its waters, each at 1 mol/L but for water, which is pure. Every method's barrier is along the path whose top is the lowest found by ωB97M-V, though it may start from a minimum beside that path, and every method's highest free energy is on that same path, which needn't be the lowest by the other methods. These calculations missed their check against measurements. ωB97M-V's barriers are 13 kJ/mol (17%) off on average for molecules in water, and order 49 of 53 clearly different pairs rightly, but its differences are about as far off as the measured ones are large. Against films' etch rates it's 27 kJ/mol (30%) off for Si, Ge and their compounds, and 44 (54%) too low for metals' oxides. It orders only 24 of 35 clear pairs of films rightly, and wrongly makes nitride faster than silica in dilute HF, and Ge slower than Si in H₂O₂.", {"for": ["SnF₃–OSi(OH)₃", "TiF₃–OSi(OH)₃", "ZrF₃–OSi(OH)₃", "HfF₃–OSi(OH)₃"], "about": "A metal starts with at most four neighbours here, fewer than it has in many solids, and so may react far more easily than its film. Its levels include its uptake of water, which is taken to be fast, so they aren't like for like with a nonmetal's. It can take up only the case's own few waters, which it shares with any second metal, so it may still have too few."}], "members": [{"member": "SiF₃–OSi(OH)₃", "note": "Associative.", "ωB97M-V": 40.8, "PBE0-D3(BJ)": 44.6, "r²SCAN-D4": 34.1, "LC-ωPBE-D3(BJ)": 41.8, "ωB97M-V in C-PCM": 48.8}, {"member": "GeF₃–OSi(OH)₃", "note": "Associative.", "ωB97M-V": 54.5, "PBE0-D3(BJ)": 49.8, "r²SCAN-D4": 54.5, "LC-ωPBE-D3(BJ)": 55.0, "ωB97M-V in C-PCM": 65.7}, {"member": "SnF₃–OSi(OH)₃", "note": "Binding first.", "ωB97M-V": 58.2, "PBE0-D3(BJ)": 66.5, "r²SCAN-D4": 58.4, "LC-ωPBE-D3(BJ)": 65.2, "ωB97M-V in C-PCM": 59.3}, {"member": "TiF₃–OSi(OH)₃", "note": "Binding first.", "ωB97M-V": 53.7, "PBE0-D3(BJ)": 46.6, "r²SCAN-D4": 51.1, "LC-ωPBE-D3(BJ)": 47.3, "ωB97M-V in C-PCM": 58.1}, {"member": "ZrF₃–OSi(OH)₃", "note": "Binding first.", "ωB97M-V": 26.5, "PBE0-D3(BJ)": 35.6, "r²SCAN-D4": 30.9, "LC-ωPBE-D3(BJ)": 31.1, "ωB97M-V in C-PCM": 34.3}, {"member": "HfF₃–OSi(OH)₃", "note": "Binding first.", "ωB97M-V": 35.8, "PBE0-D3(BJ)": 46.1, "r²SCAN-D4": 40.3, "LC-ωPBE-D3(BJ)": 42.0, "ωB97M-V in C-PCM": 48.1}], "agreement": {"margin": 4.0, "all methods": {"on_each_member's_sign": {"agree": 6, "disagree": 0}, "on_each_pair's_order": {"agree": 7, "disagree": 2, "too_close_to_tell": 6}}, "PBE0-D3(BJ) against ωB97M-V": {"on_each_member's_sign": {"agree": 6, "disagree": 0}, "on_each_pair's_order": {"agree": 9, "disagree": 0, "too_close_to_tell": 6}, "mean_difference": 3.28, "mean_absolute_difference_as_percent_of_the_mean_size": 16.1, "mean_absolute_difference_in_changes_between_members_as_percent_of_their_mean_size": 58.4}, "r²SCAN-D4 against ωB97M-V": {"on_each_member's_sign": {"agree": 6, "disagree": 0}, "on_each_pair's_order": {"agree": 11, "disagree": 1, "too_close_to_tell": 3}, "mean_difference": -0.0333, "mean_absolute_difference_as_percent_of_the_mean_size": 6.8, "mean_absolute_difference_in_changes_between_members_as_percent_of_their_mean_size": 33.9}, "LC-ωPBE-D3(BJ) against ωB97M-V": {"on_each_member's_sign": {"agree": 6, "disagree": 0}, "on_each_pair's_order": {"agree": 12, "disagree": 0, "too_close_to_tell": 3}, "mean_difference": 2.15, "mean_absolute_difference_as_percent_of_the_mean_size": 9.5, "mean_absolute_difference_in_changes_between_members_as_percent_of_their_mean_size": 38.5}, "ωB97M-V in C-PCM against ωB97M-V": {"on_each_member's_sign": {"agree": 6, "disagree": 0}, "on_each_pair's_order": {"agree": 11, "disagree": 0, "too_close_to_tell": 4}, "mean_difference": 7.47, "mean_absolute_difference_as_percent_of_the_mean_size": 16.6, "mean_absolute_difference_in_changes_between_members_as_percent_of_their_mean_size": 33.7}}}, {"quantity": "the path's highest free energy above the separate reactants at 25 °C, in kJ/mol", "methods_and_checks": ["Each cluster is a free molecule, whose name gives the bond that breaks after a dash, or as atoms 1 and 2 of its SMILES, and one step's rate isn't a film's etch rate. The functionals' values are def2-TZVPD single points by PySCF 2.15.1, in SMD water unless another continuum is named, on B3LYP-D4's structures, which a learned potential proposed, and with B3LYP-D4's vibrations. Any CCSD(T) is Psi4 1.11's DLPNO, with MP2's correction to the basis limit and ωB97M-V's solvation. The separate reactants are the cluster alone, and the etchant with its waters, each at 1 mol/L but for water, which is pure. Every method's barrier is along the path whose top is the lowest found by ωB97M-V, though it may start from a minimum beside that path, and every method's highest free energy is on that same path, which needn't be the lowest by the other methods. These calculations missed their check against measurements. ωB97M-V's barriers are 13 kJ/mol (17%) off on average for molecules in water, and order 49 of 53 clearly different pairs rightly, but its differences are about as far off as the measured ones are large. Against films' etch rates it's 27 kJ/mol (30%) off for Si, Ge and their compounds, and 44 (54%) too low for metals' oxides. It orders only 24 of 35 clear pairs of films rightly, and wrongly makes nitride faster than silica in dilute HF, and Ge slower than Si in H₂O₂.", {"for": ["SnF₃–OSi(OH)₃", "TiF₃–OSi(OH)₃", "ZrF₃–OSi(OH)₃", "HfF₃–OSi(OH)₃"], "about": "A metal starts with at most four neighbours here, fewer than it has in many solids, and so may react far more easily than its film. Its levels include its uptake of water, which is taken to be fast, so they aren't like for like with a nonmetal's. It can take up only the case's own few waters, which it shares with any second metal, so it may still have too few."}], "members": [{"member": "SiF₃–OSi(OH)₃", "ωB97M-V": 40.8, "PBE0-D3(BJ)": 44.6, "r²SCAN-D4": 34.1, "LC-ωPBE-D3(BJ)": 41.8, "ωB97M-V in C-PCM": 48.8}, {"member": "GeF₃–OSi(OH)₃", "ωB97M-V": 13.9, "PBE0-D3(BJ)": 11.1, "r²SCAN-D4": 5.5, "LC-ωPBE-D3(BJ)": 16.4, "ωB97M-V in C-PCM": 20.6}, {"member": "SnF₃–OSi(OH)₃", "ωB97M-V": -71.7, "PBE0-D3(BJ)": -55.2, "r²SCAN-D4": -77.6, "LC-ωPBE-D3(BJ)": -62.3, "ωB97M-V in C-PCM": -86.3}, {"member": "TiF₃–OSi(OH)₃", "ωB97M-V": 0.6, "PBE0-D3(BJ)": 0.1, "r²SCAN-D4": -7.3, "LC-ωPBE-D3(BJ)": 3.1, "ωB97M-V in C-PCM": -10.7}, {"member": "ZrF₃–OSi(OH)₃", "ωB97M-V": -43.3, "PBE0-D3(BJ)": -28.5, "r²SCAN-D4": -43.5, "LC-ωPBE-D3(BJ)": -34.4, "ωB97M-V in C-PCM": -87.3}, {"member": "HfF₃–OSi(OH)₃", "ωB97M-V": -54.1, "PBE0-D3(BJ)": -36.6, "r²SCAN-D4": -51.0, "LC-ωPBE-D3(BJ)": -46.0}]}, {"quantity": "the free energy of the whole reaction with the neutral reagent, between separate molecules with no explicit water at 25 °C, in kJ/mol", "methods_and_checks": ["Each cluster is a free molecule, whose name gives the bond that breaks after a dash, or as atoms 1 and 2 of its SMILES, and one step's rate isn't a film's etch rate. The functionals' values are def2-TZVPD single points by PySCF 2.15.1, in SMD water unless another continuum is named, on B3LYP-D4's structures, which a learned potential proposed, and with B3LYP-D4's vibrations. Any CCSD(T) is Psi4 1.11's DLPNO, with MP2's correction to the basis limit and ωB97M-V's solvation. The separate reactants are the cluster alone, and the etchant with its waters, each at 1 mol/L but for water, which is pure.", "Against eight measured equilibria, ωB97M-V's net reactions are 28 kJ/mol (109%) too favourable for the four in which HF replaces a borate's OH, and 6 (47%) off on average for the rest."], "members": [{"member": "SiF₃–OSi(OH)₃", "ωB97M-V": 23.7, "PBE0-D3(BJ)": 23.8, "r²SCAN-D4": 23.9, "LC-ωPBE-D3(BJ)": 24.0, "CCSD(T)": 24.0, "ωB97M-V in C-PCM": 25.8}, {"member": "GeF₃–OSi(OH)₃", "ωB97M-V": 16.5, "PBE0-D3(BJ)": 16.4, "r²SCAN-D4": 16.6, "LC-ωPBE-D3(BJ)": 17.0, "CCSD(T)": 17.2, "ωB97M-V in C-PCM": 21.7}, {"member": "SnF₃–OSi(OH)₃", "ωB97M-V": 5.7, "PBE0-D3(BJ)": 5.4, "r²SCAN-D4": 5.5, "LC-ωPBE-D3(BJ)": 5.5, "CCSD(T)": 5.9, "ωB97M-V in C-PCM": 13.0}, {"member": "TiF₃–OSi(OH)₃", "ωB97M-V": 10.4, "PBE0-D3(BJ)": 9.4, "r²SCAN-D4": 9.2, "LC-ωPBE-D3(BJ)": 9.1, "CCSD(T)": 9.6, "ωB97M-V in C-PCM": 17.0}, {"member": "ZrF₃–OSi(OH)₃", "ωB97M-V": -4.8, "PBE0-D3(BJ)": -5.0, "r²SCAN-D4": -4.1, "LC-ωPBE-D3(BJ)": -6.7, "CCSD(T)": -5.3, "ωB97M-V in C-PCM": 5.6}, {"member": "HfF₃–OSi(OH)₃", "ωB97M-V": -3.8, "PBE0-D3(BJ)": -3.8, "r²SCAN-D4": -3.0, "LC-ωPBE-D3(BJ)": -5.4, "CCSD(T)": -3.4, "ωB97M-V in C-PCM": 8.6}], "agreement": {"margin": 4.0, "all methods": {"on_each_member's_sign": {"agree": 4, "disagree": 2}, "on_each_pair's_order": {"agree": 13, "disagree": 0, "too_close_to_tell": 2}}, "PBE0-D3(BJ) against ωB97M-V": {"on_each_member's_sign": {"agree": 5, "disagree": 0, "too_close_to_tell": 1}, "on_each_pair's_order": {"agree": 13, "disagree": 0, "too_close_to_tell": 2}, "mean_difference": -0.25, "mean_absolute_difference_as_percent_of_the_mean_size": 2.6, "mean_absolute_difference_in_changes_between_members_as_percent_of_their_mean_size": 3.1}, "r²SCAN-D4 against ωB97M-V": {"on_each_member's_sign": {"agree": 5, "disagree": 0, "too_close_to_tell": 1}, "on_each_pair's_order": {"agree": 13, "disagree": 0, "too_close_to_tell": 2}, "mean_difference": 0.0667, "mean_absolute_difference_as_percent_of_the_mean_size": 4.9, "mean_absolute_difference_in_changes_between_members_as_percent_of_their_mean_size": 6.2}, "LC-ωPBE-D3(BJ) against ωB97M-V": {"on_each_member's_sign": {"agree": 5, "disagree": 0, "too_close_to_tell": 1}, "on_each_pair's_order": {"agree": 13, "disagree": 0, "too_close_to_tell": 2}, "mean_difference": -0.7, "mean_absolute_difference_as_percent_of_the_mean_size": 8.9, "mean_absolute_difference_in_changes_between_members_as_percent_of_their_mean_size": 9.0}, "CCSD(T) against ωB97M-V": {"on_each_member's_sign": {"agree": 5, "disagree": 0, "too_close_to_tell": 1}, "on_each_pair's_order": {"agree": 13, "disagree": 0, "too_close_to_tell": 2}, "mean_difference": 0.05, "mean_absolute_difference_as_percent_of_the_mean_size": 4.5, "mean_absolute_difference_in_changes_between_members_as_percent_of_their_mean_size": 4.9}, "ωB97M-V in C-PCM against ωB97M-V": {"on_each_member's_sign": {"agree": 4, "disagree": 1, "too_close_to_tell": 1}, "on_each_pair's_order": {"agree": 13, "disagree": 0, "too_close_to_tell": 2}, "mean_difference": 7.33, "mean_absolute_difference_as_percent_of_the_mean_size": 67.8, "mean_absolute_difference_in_changes_between_members_as_percent_of_their_mean_size": 32.6}}}]}